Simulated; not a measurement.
{"formula": "Cu5P", "space_group": "C2/m", "property": "plasma frequency and Fermi velocity", "method": {"name": "r²SCAN", "program": "The DFT code and BoltzTraP2 26.3.1", "known_error": "In our tests on 28 metals, its plasma frequencies missed the measured ones by 13% in the median and were mostly too high, most of all in the magnets Fe and FeSn, at 1.7 and 2.6 times the measured."}, "notes": ["BoltzTraP2 interpolated the bands from 831 irreducible k-points. The sums over the Fermi surface are at 300 K, without spin–orbit coupling. The plasma frequency is Drude's, unscreened. All electrons are taken to have one mean free path λ, which isn't calculated. Correlations that make electrons heavier are left out."], "caution": "The crystal's structure or ground state is in some doubt; see the notes after the results.", "structure": {"cell": {"a": 4.35, "b": 7.848, "c": 4.29, "beta": 107.07}, "sites": [["Cu", "2a", 0, 0, 0], ["Cu", "4g", 0, 0.3355, 0], ["Cu", "4h", 0, 0.1651, 0.5], ["P", "2d", 0, 0.5, 0.5]], "relaxed_in": "r²SCAN", "starting_structure": "a calculated one from the Alexandria database"}, "values": {"plasma_frequency_eV": 6.32, "rms_fermi_velocity_1e5_m_per_s": 7.55, "resistivity_times_mean_free_path_1e-16_ohm_m2": 9.79, "lowest_plasma_frequency_eV": 5.45, "highest_plasma_frequency_eV": 6.99, "resistivity_times_mean_free_path_along_best_axis_1e-16_ohm_m2": 8.1, "resistivity_times_mean_free_path_along_worst_axis_1e-16_ohm_m2": 12.9}, "ground_state": {"method": "r²SCAN", "program": "dft", "energy_above_hull_meV_per_atom": 105, "magnetic_order": "none"}, "notes_on_the_results": {"notes": ["The plasma frequency is 6.99 eV at 6° from the normal to the ab plane, 6.44 at 6° from a and 5.45 along b, with a root mean square of 6.32. On their own k-mesh, these sums have 0.31 states per eV and atom at the Fermi level.", "The resistivity times λ is 8.10 × 10⁻¹⁶ Ω m² at 2° from c, 9.47 at 2° from the normal to the bc plane and 12.9 along b, with a harmonic mean of 9.79.", "The remaining notes are on the crystal's structure and ground state.", "Another structure of this formula, one from Alexandria in space group Cmmm, lies 41 meV per atom below the crystal."]}, "run_times": {"this_property": ["r²SCAN single point with band energies, 2 runs (6 atoms, 600 k-points): 35 s (bands at 320 k-points) and 38 s (bands at 286 k-points) on 4 vCPUs (Intel Xeon).", "r²SCAN single point with band energies (6 atoms, 600 k-points, bands at 831 k-points): 16 s on 16 vCPUs (Intel Xeon).", "BoltzTraP2, band interpolation and Boltzmann transport, 2 runs (6 atoms): 12 s (3 bands, 286 irreducible k-points) and 13 s (4 bands, 831 irreducible k-points) on 4 vCPUs (AMD EPYC).", "Together these used 11 vCPU-minutes."]}}